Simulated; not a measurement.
{"formula": "Hf2ZrZn9", "space_group": "R-3m", "property": "orbital make-up of the electronic states", "method": {"name": "r²SCAN, with Löwdin's projections of the states", "program": "our DFT code", "known_error": "In our tests on 61 crystals, our DFT code and VASP agreed within 0.05 eV on a centre and 1 point on a share nine times in ten, but another choice of orbitals often changes a share by 10 to 60% of itself, and typically moves a centre by 0.1 eV, or by 0.3 for an early metal's d and 0.7 for a metal's p."}, "notes": ["Our DFT code projects the states on free atoms' orbitals, made orthogonal by Löwdin's method, and our own script averages over energy, so counts and shares are approximate.", "A shell's centre is the mean energy of the middle 80% of its filled states, over all its element's atoms, and its marks are the means around their 10% and 90% points. Its count includes its share of the bonds, so a formally empty shell has one too.", "In our tests against measurement (in arXiv:1505.05245 and arXiv:2007.11150), r²SCAN put the d states of Zn and Cd 1.6 to 3.2 eV too high.", "Energies are from the Fermi level, and states are counted down to −17 eV. A shell may have gaps between its marks, so its centre is a mean and needn't be a level. Weight in a distant band can pull a mark far out, and the centre too.", "Densities of states are of both spins, and are converged to about 5%, except beside narrow peaks and in dips. Those at the Fermi level are averaged over about 0.1 eV, so beside a steep edge they take in its tail.", "The rest of the states lies in shells that aren't named, such as most elements' outer s, or in no orbital, as between the atoms. Most metals' empty p shells aren't projected on, so their neighbours' counts and shares take in part of that weight.", "These states are calculated without spin–orbit coupling, which would split Hf 5d."], "caution": "The crystal's structure or ground state is in some doubt; see the notes after the results.", "structure": {"cell": {"a": 5.168, "c": 24.39}, "sites": [["Hf", "6c", 0, 0, 0.1412], ["Zr", "3a", 0, 0, 0], ["Zn", "3b", 0, 0, 0.5], ["Zn", "6c", 0, 0, 0.3348], ["Zn", "18h", 0.163, 0.837, 0.249]], "relaxed_in": "r²SCAN", "starting_structure": "a calculated one from the Alexandria database"}, "values": {"filled_shells": {"Hf 5d": {"electrons_per_atom": 3.7, "centre_eV": -1.79, "lower_mark_eV": -6.0, "upper_mark_eV": -0.3}, "Zr 4d": {"electrons_per_atom": 3.7, "centre_eV": -1.69, "lower_mark_eV": -5.8, "upper_mark_eV": -0.3}, "Zn 3d": {"electrons_per_atom": 9.9, "centre_eV": -7.61, "lower_mark_eV": -8.3, "upper_mark_eV": -7.0}}, "states_at_the_fermi_level_per_eV_per_atom": 0.48, "mean_states_per_eV_per_atom_in_ranges_from_the_fermi_level": {"−1.5 to 0 eV": 0.54, "−0.3 to 0 eV": 0.47, "0 to 0.3 eV": 0.5, "0 to 1.5 eV": 0.32}, "shares_at_the_fermi_level_percent": {"Hf 5d": 43, "Zr 4d": 26, "Zn 3d": 2, "the rest": 29}, "states_at_the_fermi_level_per_eV_per_atom_of_its_element": {"Hf 5d": 1.22, "Zr 4d": 1.51, "Zn 3d": 0.015}}, "ground_state": {"method": "r²SCAN", "program": "our DFT code", "energy_above_hull_meV_per_atom": 5, "magnetic_order": "ferromagnetic"}, "notes_on_the_results": {"notes": ["Within 1.5 eV of the Fermi level the density of states, per eV and atom and averaged over about 0.1 eV, is highest (0.67) at −0.55 eV. It stays above half of that from −2.38 to +0.53 eV, which reaches beyond those 1.5 eV. Within 1.5 eV of the Fermi level it is lowest (0.21) at +0.65 eV.", "The remaining notes are on the crystal's structure and ground state.", "DFT often gives a metal weak moments that the real one lacks, so this one's may not be real."]}, "run_times": {"this_property": ["Our DFT code, r²SCAN single point with density of states (12 atoms, 8×8×8 k-mesh, 15×15×15 k-mesh for the density of states, spin-polarised): 79 s on 16 vCPUs (AMD EPYC)."]}}